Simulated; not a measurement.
{"formula": "Cs2VIBr5", "space_group": "I4mm", "property": "band gap", "method": {"name": "HSE06, without phonons or spin–orbit coupling", "program": "dft", "known_error": "In our tests on 44 magnetic insulators of 3d metals, HSE06 missed the measured gap, mostly an edge of absorption, by 0.7 eV on average, and was usually too wide."}, "notes": ["The least direct gap is taken within one spin.", "Spin–orbit coupling, which is left out, may narrow this gap.", "In our tests on 207 iodides, it took 0.2 eV off the gap in the median, and up to 0.5.", "HSE06 can hold up moments and open a false gap in a compound that is really a metal, as many with one d electron or a mixed valence are.", "HSE06 with spin–orbit coupling isn't set up here for magnets.", "Coordinates of k are in the reciprocal axes of the conventional cell.", "The remaining notes are on the crystal's structure and ground state.", "The ground state's two gaps alone don't show whether spin–orbit coupling has inverted the bands.", "r²SCAN+U+rVV10 can choose the wrong magnetic order, or give one to a crystal that really has none.", "A U can give moments to a compound with one d electron that really has none, as it does the metal SrVO₃, and VO₂, whose ions really pair."], "caution": "The crystal's structure or ground state is in some doubt; see the notes after the results.", "values": {"band_gap_eV": 1.15, "gap_type": "indirect", "valence_top_at": "Γ", "conduction_bottom_at": "zone-boundary point k = (0, 0, 1)", "least_direct_gap_eV": 1.32, "least_direct_gap_at": "Γ", "band_gap_with_spin_orbit_eV": null, "sizes_of_the_largest_moments_within_atomic_spheres_μB": {"V": 1.06}}, "structure": {"cell": {"a": 7.613, "c": 10.689}, "sites": [["Cs", "4b", 0, 0.5, 0], ["V", "2a", 0, 0, 0.2473], ["I", "2a", 0, 0, 0.5048], ["Br", "2a", 0, 0, 0.0126], ["Br", "8c", 0.2306, 0.2306, 0.2506]], "relaxed_in": "r²SCAN+U+rVV10 (U = 1 eV on V)", "starting_structure": "a calculated one from the Alexandria database"}, "ground_state": {"method": "r²SCAN+U+rVV10", "program": "dft", "energy_above_hull_meV_per_atom": 69, "band_gap_eV": 0.34, "band_gap_with_spin_orbit_eV": 0.13, "magnetic_order": "ferromagnetic", "kind_of_order_is_decided_in_this_method": false}, "notes_on_the_results": {"notes": ["Both edges belong to the majority spin.", "The remaining notes are on the crystal's structure and ground state.", "The magnetic order is undecided, since the lowest states are too close to rank with confidence. The spins lie 7.6 Å or more apart and hardly couple, so they would be paramagnetic at all but the lowest temperatures.", "The gap depends on the order: in r²SCAN+U+rVV10 and on the same k-points, another state, with opposed spins and no net moment, has a gap that is 0.14 eV wider."]}, "run_times": {"this_property": ["HSE06 single point with band energies (9 atoms, 3×3×3 k-mesh, bands at 5 k-points, spin-polarised): 66 s on 16 vCPUs (Intel Xeon)."]}}